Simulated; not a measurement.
{"formula": "Ge3SiO8", "space_group": "P3_221", "property": "point defect", "of": {"defect": "Si on Ge's site", "site": ["Ge", "6c", 0.2274, 0.73, 0.0142]}, "method": {"name": "HSE06 supercell at one k-point, with the atoms relaxed from where r²SCAN left them after a search in PBEsol, and corrected for its size, with r²SCAN's changes of energy in a larger supercell of 144 atoms", "program": "VASP 6.6.1, with our DFT code for the band gap and the permittivities, and pydefect 0.10.1 for the correction", "known_error": "This sort of defect wasn't checked systematically, but donors' levels deeper than 0.1 eV were 0.3 eV from measured ones on average, and anion vacancies' 0.5 eV; those tests had no larger supercell and no relaxation in the hybrid."}, "notes": ["An electron that might trap itself beside it wasn't sought. An element's sites are numbered in the order in which the structure lists them.", "The remaining notes are on the crystal's structure and ground state.", "The gap in r²SCAN is typically 20 to 30% too narrow, by our tests."], "caution": "Some of these results are doubtful; see the notes after them.", "values": {"stable_charges": null, "transition_levels": null}, "structure": {"cell": {"a": 9.944, "c": 5.6}, "sites": [["Ge", "3a", 0.2703, 0, "2/3"], ["Ge", "6c", 0.2274, 0.73, 0.0142], ["Si", "3a", 0.7774, 0, "2/3"], ["O", "6c", 0.0523, 0.7101, 0.109], ["O", "6c", 0.0579, 0.1987, 0.0944], ["O", "6c", 0.1476, 0.4494, 0.4339], ["O", "6c", 0.1943, 0.5485, 0.9233]], "relaxed_in": "r²SCAN", "starting_structure": "an ordered model of a disordered alloy, made by putting other elements into a structure from the Materials Project or the Crystallography Open Database and relaxing it with the learned potential PET-OMat"}, "ground_state": {"method": "r²SCAN", "program": "our DFT code", "energy_above_hull_meV_per_atom": 51, "magnetic_order": "none"}, "notes_on_the_results": {"notes": ["Charges from +2 to −2 were calculated, in a supercell of 72 atoms whose images lie 9.9 Å apart. There, at one mean-value k-point, away from Γ, VASP relaxed 48 defect structures with PBEsol, and then, with r²SCAN, the best at each charge that the defect held. A relaxation stops, often at its first step in the second functional, once it is predicted to gain under 4 meV more in the first or 8 meV in the second, and that gain is counted. One that runs out of steps may have up to 50 meV left. The size correction (after Kumagai and Oba) uses a static permittivity of 5.5 to 5.7 by axis. Each of two sites of Ge had its own search through the charges. The numbers here are for the site Ge2, on which the defect costs least in r²SCAN, to within 0.1 eV, in mid-gap.", "VASP then relaxed the perfect cell and four of the defect's structures in HSE06, on the same lattice. The perfect cell's atoms moved by up to 0.02 Å, which gained 0.06 eV, and the defect's structures were given the same moves beforehand. The valence-band top is the perfect cell's highest level, moved by r²SCAN's step from its k-point to the true top. The gap of 5.94 eV is HSE06's by our DFT code on r²SCAN's structure, plus the 0.09 eV by which relaxing widened it at the cell's k-point.", "With r²SCAN, VASP also relaxed the states that are stable or nearly so in a larger supercell, of 144 atoms whose images lie 11.4 Å apart, and corrected them likewise. That changed their energies by 0.00 eV at +1 and +0.01 eV at 0. HSE06 wasn't run in that cell, and its energies at those charges are given the same changes.", "Its levels in HSE06 aren't settled, since the study in r²SCAN, with self-interaction taken out, traps a hole on it, and the hybrid binds it less than that study does, and by under 0.6 eV if at all, starting from a structure from that study.", "Counting from the valence-band top, the study from r²SCAN's energies, in HSE06's gap of 5.85 eV on r²SCAN's structure, has (+1/0) at 0.82 eV. That study's energy at a charge of +1 isn't plain r²SCAN's, whose self-interaction tends to spread a carrier. The trapped hole's energy is taken from its orbital, as calculated in the same structure without that carrier. Not all of that study's levels are settled.", "These further numbers aren't settled. By HSE06's own states, at +2, +1 and 0, (+1/0) lies 0.03 eV inside the valence band, and the charge is 0 throughout the gap."]}, "run_times": {"this_property": ["Our DFT code, r²SCAN single point (36 atoms, 36 k-points): 34 s on 4 vCPUs (Intel Xeon 6975P-C).", "Our DFT code, HSE06 single point with band energies (36 atoms, 16 k-points, bands at 2 k-points): 92 s on 16 vCPUs (AMD EPYC).", "Our DFT code, r²SCAN single point with band energies (36 atoms, 36 k-points, bands at 4 k-points): 26 s on 4 vCPUs (AMD EPYC).", "Our DFT code, r²SCAN DFPT Γ-point phonons, permittivity and Born charges with their ground state (36 atoms, 36 k-points, further k-points of its own for the field's response): 3.3 min on 16 vCPUs (AMD EPYC).", "pydefect, finite-size charge corrections, 58 runs: 2 to 4 s each on 4 vCPUs (AMD EPYC), summing to 2.5 min.", "Its runs, timed or not, include those on the perfect crystal, and the semilocal search for the defect's structures."]}}